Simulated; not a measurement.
{"material": "amorphous Ge₄₃Se₄₀Te₁₇", "nominal_atomic_percent": {"Ge": 43.0, "Se": 40.0, "Te": 17.0}, "how_its_cells_were_made": "A learned potential (a NEP) cooled 6 melts of about 100 atoms (starting temperature 1200 K) at 0.7 K/ps, under 0.3 GPa, and another, PET-MAD, annealed them. VASP, in r²SCAN+rVV10 without spin, then relaxed each glass's atoms and volume at 0 K. The melts were cooled under a load, which was chosen to bring six trial glasses near their measured densities. So fast a quench leaves more disorder than a real glass has, and the composition may really crystallise or unmix.", "cell": "Number 3 of 6. One cell's values scatter about the glass's.", "atoms_in_the_cell": {"Ge": 43, "Se": 40, "Te": 17}, "structure": {"method": "A learned potential's quench, last relaxed in r²SCAN+rVV10 by our DFT code.", "cubic_cell_side_angstrom": 14.255, "positions_angstrom": {"Ge": [[5.99, 8.73, 3.23], [1.12, 10.44, 5.05], [3.86, 12.01, 5.82], [5.12, 11.29, 12.8], [7.67, 9.51, 5.01], [9.71, 6.75, 2.69], [1.85, 5.84, 0.9], [3.64, 3.02, 3.16], [6.91, 1.97, 2.88], [12.94, 11.3, 11.41], [9.93, 10.16, 1.54], [1.78, 4.67, 11.19], [4.18, 1.63, 10.61], [3.33, 9.43, 10.63], [0.99, 12.44, 14.23], [5.3, 9.03, 9.0], [4.14, 0.95, 5.44], [5.45, 3.14, 13.6], [12.9, 5.63, 8.2], [1.7, 9.21, 2.02], [5.22, 4.89, 2.54], [5.31, 5.24, 9.87], [8.53, 10.94, 8.4], [12.58, 7.25, 0.85], [0.25, 4.0, 3.48], [9.42, 0.15, 8.64], [2.05, 2.15, 5.98], [1.43, 8.42, 8.02], [7.05, 12.69, 0.65], [11.81, 11.73, 0.55], [2.77, 14.14, 9.05], [12.66, 0.93, 4.71], [12.23, 6.75, 11.8], [8.48, 6.06, 4.75], [11.75, 4.31, 11.78], [11.14, 3.72, 5.4], [12.69, 0.75, 12.83], [8.81, 0.24, 2.96], [9.04, 11.14, 3.71], [8.01, 2.85, 11.11], [8.5, 6.73, 8.62], [10.17, 12.47, 5.5], [10.42, 0.14, 11.77]], "Se": [[3.13, 9.65, 4.0], [4.73, 14.01, 7.44], [8.85, 4.06, 5.97], [14.22, 10.7, 2.98], [13.72, 10.47, 13.79], [3.54, 9.05, 7.23], [8.52, 2.37, 8.86], [4.57, 3.29, 8.87], [0.7, 1.31, 4.06], [10.67, 11.04, 7.37], [9.11, 7.89, 6.24], [1.0, 9.57, 10.05], [11.13, 5.28, 1.51], [10.97, 8.08, 13.23], [1.78, 3.5, 1.44], [5.91, 2.53, 5.07], [3.68, 6.3, 11.18], [6.02, 6.61, 8.05], [11.6, 14.15, 9.56], [14.15, 8.74, 6.23], [3.16, 2.58, 12.61], [6.74, 10.83, 6.79], [12.42, 12.86, 4.75], [12.11, 2.01, 6.74], [7.4, 10.85, 13.45], [7.02, 12.42, 3.09], [8.72, 0.08, 0.44], [10.8, 12.02, 12.56], [0.69, 6.84, 2.71], [8.95, 0.1, 6.27], [1.44, 12.29, 6.44], [3.86, 13.57, 3.82], [4.8, 13.14, 14.25], [1.2, 1.62, 8.07], [7.47, 4.17, 2.04], [7.25, 5.12, 11.23], [5.07, 1.57, 1.35], [6.38, 1.26, 11.91], [12.41, 5.71, 5.79], [7.97, 12.86, 9.71]], "Te": [[4.61, 11.86, 10.33], [4.38, 6.48, 0.65], [11.79, 7.67, 9.4], [13.08, 14.08, 1.03], [11.55, 8.62, 3.1], [3.21, 9.61, 13.25], [5.83, 6.44, 4.61], [12.24, 3.42, 9.41], [2.28, 4.64, 5.2], [0.38, 13.55, 11.7], [8.48, 9.06, 10.15], [7.85, 7.95, 1.35], [9.67, 3.36, 13.06], [0.62, 6.72, 12.84], [13.57, 3.19, 13.26], [11.32, 2.44, 3.06], [1.22, 5.82, 8.52]]}}, "density": {"method": "The volume that VASP's r²SCAN+rVV10 gave after the learned potential's quench.", "known_error": "It was about 4% under the measured density in 32 chalcogenide glasses and films.", "g_per_cm3": 4.84}, "thermal_conductivity": {"method": "Calculated by the harmonic theory of Allen and Feldman, in r²SCAN+rVV10 without spin, by our plane-wave PAW DFT code. That relaxed the cell's atoms again at its volume, to 0.003 eV/Å, and found its force constants by perturbation theory, at 300 eV and Γ. They were interpolated to 4×4×4 wavevectors, with the long-ranged forces of the Born charges. A mode's diffusivity sums its couplings to the others by the heat flux, and we gave that sum's delta function a Gaussian's standard deviation of 0.39 meV, which is four spacings of the lower half of the modes. The modes have Bose–Einstein statistics, and the structure is frozen at every temperature. Anharmonicity, the long free paths of sound waves, any electrons' heat and a film's interfaces are left out.", "known_error": "It usually reads low, and it failed its check on changes. For about 35 chalcogenide glasses and films at room temperature, it gave a median of about 0.75 of the measured value, and 0.6 to 1.15 for eight in ten. Most bulk selenides read about 0.7, as did Ge₂Sb₂Te₅, the best-measured film, while one laboratory's films and two Te-rich glasses mostly read high. It followed the changes among bulk Ge–Ga–Se glasses, but among like tellurides it did worse than assuming none. Other temperatures are unchecked, and many such glasses soften or crystallise below 600 K.", "at_300_k_w_per_m_k": 0.162, "along_x_y_and_z_at_300_k_w_per_m_k": [0.153, 0.17, 0.162], "by_temperature_w_per_m_k": {"100 K": 0.147, "150 K": 0.155, "200 K": 0.159, "250 K": 0.161, "300 K": 0.162, "400 K": 0.163, "500 K": 0.163, "600 K": 0.164}}, "dielectric_response": {"method": "Perturbation theory in r²SCAN+rVV10 by our DFT code, on one shifted k-point, with the ions' part from the harmonic modes at Γ. One soft mode can dominate that part in a cell.", "known_error": "These weren't checked against measurements, and defect levels in a quenched cell's gap can inflate them. In 99 chalcogenide cells the electronic constant was a median 6% above that of a method in VASP, and the static one 9%. In this cell, the program warned that the k-points may be too few for this response.", "electronic_dielectric_constant": 11.0, "static_dielectric_constant": 18.2, "mean_born_charges_e": {"Ge": 2.21, "Se": -1.85, "Te": -1.23}}, "run_times": ["r²SCAN+rVV10 relaxation, perturbation theory with a field and Allen–Feldman sums in our DFT code (100 atoms): 1,034 s on 16 vCPUs (AMD EPYC)."]}